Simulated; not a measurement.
{"formula": "KTlAgCl3", "space_group": "P2_1/m", "property": "electric field gradients and quadrupole couplings", "method": {"name": "r²SCAN+rVV10", "program": "dft", "known_error": "In our tests on 74 crystals, 83 quadrupole couplings of various elements lay typically 10% from the measured ones, and within 25% four times in five, though small ones can be far off."}, "notes": ["The gradients are for atoms at rest. Vzz is the tensor's principal value of largest size. A coupling is the size of eQVzz/h, for the isotope's tabulated quadrupole moment Q (Stone, IAEA, INDC(NDS)-0833, 2021). A site's number counts its element's sites in the structure's order.", "Spin–orbit coupling is left out, which can move the gradients at and beside Tl. In our tests it moved some heavy elements' by next to nothing, and Bi's in Bi₂Se₃ by over half.", "We haven't compared a gradient at Tl with measurement, so the known error doesn't cover it.", "The remaining notes are on the crystal's structure and ground state.", "r²SCAN+rVV10 puts Cu's and Ag's filled d levels too high, so such a compound's gap is typically 1 to 2 eV too narrow, and can close."], "values": {"sites": {"K": {"Vzz_1e21_V_per_m2": -0.5, "asymmetry": 0.21, "isotope": "39K", "quadrupole_coupling_size_MHz": 0.732, "highest_NQR_line_MHz": 0.369}, "Tl": {"Vzz_1e21_V_per_m2": 5.98, "asymmetry": 0.47}, "Ag": {"Vzz_1e21_V_per_m2": -2.8, "asymmetry": 0.25}, "Cl1": {"Vzz_1e21_V_per_m2": -3.25, "asymmetry": 0.04, "Vzz_axis": "towards a neighbouring K", "isotope": "35Cl", "quadrupole_coupling_size_MHz": 6.42, "highest_NQR_line_MHz": 3.21}, "Cl2": {"Vzz_1e21_V_per_m2": -6.47, "asymmetry": 0.29, "Vzz_axis": "along c", "isotope": "35Cl", "quadrupole_coupling_size_MHz": 12.8, "highest_NQR_line_MHz": 6.48}, "Cl3": {"Vzz_1e21_V_per_m2": 8.4, "asymmetry": 0.14, "Vzz_axis": "towards a neighbouring Ag", "isotope": "35Cl", "quadrupole_coupling_size_MHz": 16.6, "highest_NQR_line_MHz": 8.32}}}, "structure": {"cell": {"a": 8.988, "b": 4.278, "c": 9.317, "beta": 95.26}, "sites": [["K", "2e", 0.1361, 0.25, 0.1739], ["Tl", "2e", 0.6603, 0.25, 0.2047], ["Ag", "2e", 0.5713, 0.25, 0.5958], ["Cl", "2e", 0.1087, 0.25, 0.8443], ["Cl", "2e", 0.2892, 0.25, 0.491], ["Cl", "2e", 0.6202, 0.25, 0.8689]], "relaxed_in": "r²SCAN+rVV10", "starting_structure": "a calculated one from the Alexandria database"}, "ground_state": {"method": "r²SCAN+rVV10", "program": "dft", "energy_above_hull_meV_per_atom": 49, "magnetic_order": "none"}, "notes_on_the_results": {"notes": ["By Löwdin's projections, Cl1's p orbital along the axis of Vzz holds 1.94 electrons, and the two across it 1.85 each on average; Cl2's p orbital along the axis of Vzz holds 1.90 electrons, and the two across it 1.84 each on average; Cl3's p orbital along the axis of Vzz holds 1.78 electrons, and the two across it 1.90 each on average. These counts move charge from anions to cations, so they compare only between sites with like neighbours, and to about 0.03 electron. In our tests an imbalance of under 0.2 electron followed the gradient poorly."]}, "run_times": {"this_property": ["r²SCAN+rVV10 single point with electric field gradients (12 atoms, 108 k-points): 13 s on 16 vCPUs (Intel Xeon).", "r²SCAN+rVV10 single point (12 atoms, 108 k-points): 11 s on 16 vCPUs (Intel Xeon).", "Together these used 6.4 vCPU-minutes."]}}